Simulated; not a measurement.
{"formula": "Ca3WO6", "space_group": "P2_1/c", "property": "point defect", "of": {"defect": "O vacancy", "site": ["O", "4e", 0.1658, 0.1755, 0.4496]}, "method": {"name": "HSE06 supercell at one k-point, with the atoms relaxed from where r²SCAN left them after a search in PBEsol, and corrected for its size, with r²SCAN's changes of energy in a larger supercell of 200 atoms", "program": "VASP 6.6.1, with our DFT code for the band gap and the permittivities, and pydefect 0.10.1 for the correction", "known_error": "Seven anion vacancies' levels were 0.5 eV from measured ones on average; those tests had no larger supercell and no relaxation in the hybrid."}, "notes": ["Only the nearest neighbours are listed, so longer bonds may be left out. An element's sites are numbered in the order in which the structure lists them.", "The remaining notes are on the crystal's structure and ground state.", "A real form can lie above another if it is made at high pressure or temperature. DFT can also misrank two forms, as r²SCAN puts rutile above anatase, and hcp Co above bcc.", "In a wide-gap oxide of Ti, V, Nb, Ta, Mo or W, the gap in r²SCAN is typically 0 to 15% below the measured edge of absorption, by our tests."], "caution": "Some of these results are doubtful; see the notes after them.", "values": {"host_band_gap_eV": 4.74, "stable_charges": [2, 1, 0], "further_charges_may_be_stable": true, "transition_levels": [{"charges": "+2/+1", "above_valence_band_eV": 3.89, "below_conduction_band_eV": 0.85}, {"charges": "+1/0", "above_valence_band_eV": 4.03, "below_conduction_band_eV": 0.71}], "capture_of_a_carrier": {"charge_before": 1, "captures": "hole", "zero_phonon_line_eV": 3.89, "relaxation_energy_eV": 1.57, "mean_phonon_energy_meV": 48, "huang_rhys_factor": 32.5, "classical_barrier_to_nonradiative_capture_eV": 0.85, "emission_peak_if_radiative_eV": 2.31, "emission_width_at_300_K_eV": 0.76}}, "structure": {"cell": {"a": 5.527, "b": 5.814, "c": 9.693, "beta": 124.47}, "sites": [["Ca", "2a", 0, 0, 0], ["Ca", "4e", 0.2265, 0.0586, 0.7431], ["W", "2d", 0.5, 0, 0.5], ["O", "4e", 0.1658, 0.1755, 0.4496], ["O", "4e", 0.2609, 0.7251, 0.4279], ["O", "4e", 0.3912, 0.0545, 0.2753]], "relaxed_in": "r²SCAN", "starting_structure": "a measured one from the Crystallography Open Database"}, "ground_state": {"method": "r²SCAN", "program": "our DFT code", "energy_above_hull_meV_per_atom": 8, "magnetic_order": "none"}, "notes_on_the_results": {"notes": ["Charges from +2 to 0 were calculated, in a supercell of 80 atoms whose images lie 11.1 Å apart. There, at one mean-value k-point, away from Γ, VASP relaxed 19 defect structures with PBEsol, and then, with r²SCAN, the best at each charge that the defect held. A relaxation stops, often at its first step in the second functional, once it is predicted to gain under 4 meV more in the first or 8 meV in the second, and that gain is counted. One that runs out of steps may have up to 50 meV left. The size correction (after Kumagai and Oba) uses a static permittivity of 19 to 33 by axis. Each of three sites of O had its own search through the charges. The numbers here are for the site O1, on which the defect costs least in r²SCAN, to within 0.1 eV, in mid-gap.", "VASP then relaxed the perfect cell and three of the defect's structures in HSE06, on the same lattice. The perfect cell's atoms moved by up to 0.01 Å, which gained 0.07 eV, and the defect's structures were given the same moves beforehand. The valence-band top is the perfect cell's highest level, moved by r²SCAN's step from its k-point to the true top. The gap of 4.74 eV is HSE06's by our DFT code on r²SCAN's structure, plus the 0.06 eV by which relaxing widened it at the cell's k-point. These values leave out spin–orbit coupling, which narrows the ground state's gap by 0.07 eV.", "With r²SCAN, VASP also relaxed the states that are stable or nearly so in a larger supercell, of 200 atoms whose images lie 14.8 Å apart, and corrected them likewise. That changed their energies by +0.02 eV at +2, −0.04 eV at +1 and −0.02 eV at 0. HSE06 wasn't run in that cell, and its energies at those charges are given the same changes.", "As the Fermi level rises through the gap, the defect's charge goes from +2 to +1, then 0. (+2/+1) lies 3.89 eV above the valence-band top and 0.85 eV below the conduction-band bottom. (+1/0) lies 4.03 eV above the valence-band top and 0.71 eV below the conduction-band bottom. No negative state was found to be stable in the gap.", "Counting from the valence-band top, the study from r²SCAN's energies, in HSE06's gap of 4.68 eV on r²SCAN's structure, has (+2/+1) at 3.78 eV; (+1/0) at 4.06 eV.", "At a charge of +2, one O atom nearby moves 1.5 Å, to lie between two empty sites, and then has 1 W at 1.86 Å. At a charge of +1, with one unpaired electron and 49% of the atoms' spin on one W, its nearest W (at first 1.91 Å away) moves about 0.1 Å outwards, and its nearest Ca (at first 2.27 Å away) moves by under 0.05 Å on average. At a charge of 0, its nearest W (at first 1.91 Å away) moves by under 0.05 Å on average, and its nearest Ca (at first 2.27 Å away) moves by under 0.05 Å on average.", "The defect's own relaxation in HSE06 gained 0.02 eV at +2, 0.03 eV at +1 and 0.02 eV at 0.", "At a charge of +1 the defect can capture a hole from the valence-band top, which frees 3.89 eV. The atoms then move, by 7.1 amu^½ Å in mass-weighted distance, and give 1.57 eV to phonons, so the emission peaks at 2.31 eV. Of that relaxation, 0.37 eV is the correction for the cell's size, mostly for the ions' polarisation beyond it. The motion and its forces are only those within the cell. By the forces that set off that motion, the phonons' mean energy is 48 meV, and so the Huang–Rhys factor is 33. That makes the band 0.65 eV wide at half its height in the cold, and 0.76 eV at 300 K. The two states' parabolas cross 0.85 eV up, which is the classical barrier to capture without light. Any error in HSE06's gap passes into these energies. Stiff modes rule the phonons' mean energy, so the Huang–Rhys factor is a lower bound. In our one test, HSE06 put the emission of C in GaN 0.6 eV too low.", "No run was made at a negative charge, since the search stops where PBEsol shows no level of the defect's own for more electrons, so such a state isn't ruled out.", "The levels on the other sites are only for information, and are from r²SCAN's energies in the first supercell, counted from HSE06's valence-band top. On O2 it costs 0.11 eV more in mid-gap, and has (+2/+1) at 3.65 eV; (+1/0) at 4.05 eV. On O3 it costs 0.22 eV more in mid-gap, and has (+2/+1) at 3.55 eV; (+1/0) at 4.13 eV. Another site is within 0.1 eV of the cheapest somewhere in the gap, and its deepest level may differ from the reported site's by over 0.25 eV, so the real crystal may have both sites' levels.", "The charge +1 is stable by only 0.07 eV, which is within this method's error, so it may not be stable at all. In such a compound of W, HSE06's gap may be too wide as well as too narrow, and the levels' depths err with it.", "The remaining notes are on the crystal's structure and ground state.", "The crystal lies 8 meV per atom above another structure of this formula, one from the Materials Project in space group R-3."]}, "run_times": {"this_property": ["Our DFT code, r²SCAN single point (20 atoms, 36 k-points): 11 s on 4 vCPUs (Intel Xeon Platinum 8488C).", "Our DFT code, HSE06 single point with band energies (20 atoms, 24 k-points, bands at 6 k-points): 92 s on 16 vCPUs (Intel Xeon).", "Our DFT code, r²SCAN single point with band energies (20 atoms, 72 k-points, bands at 4 k-points): 17 s on 4 vCPUs (Intel Xeon).", "Our DFT code, r²SCAN DFPT Γ-point phonons, permittivity and Born charges with their ground state (20 atoms, 36 k-points, further k-points of its own for the field's response): 55 s on 16 vCPUs (AMD EPYC).", "pydefect, finite-size charge corrections, 24 runs: 1 to 3 s each on 4 vCPUs, summing to 48 s.", "Its runs, timed or not, include those on the perfect crystal, and the semilocal search for the defect's structures."]}}